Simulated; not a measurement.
{"material": "amorphous Si₇₉H₂₁ at 2.191 g/cm³", "family": "covalent amorphous films", "design": {"base": "Si", "second": "H", "second_percent": 21, "third": null, "third_percent": 0, "fourth": null, "fourth_percent": 0, "packing": 98}, "nominal_atomic_percent": {"H": 21.0, "Si": 79.0}, "method": "One cell of this glass, which learned potentials quenched from the melt and DFT then relaxed. One cell's values scatter about the glass's. Springs hindered gas molecules from forming while it was hot, and where there is Si they also hinder any O from bonding to C or H. The density is an input. So fast a quench leaves far more dangling bonds than a real film has, and the composition may really crystallise or unmix. VASP then calculated the cells in r²SCAN+rVV10 at one k-point, without spin. A cell counts as relaxed if no force is over 0.15 eV/Å. A learned potential proposes how the ions follow a strain or a field, and directions in which it slides are pinned. That can leave one cell's modulus a fifth too high. The moduli are Voigt's averages, an upper bound. Neighbours are counted within 0.4 Å of the sum of their covalent radii but not across four-membered rings, and their means are over the atoms other than hydrogen. The mean bond length averages each kind of bond's median, and leaves out bonds to hydrogen. The formation energy is from the elements' crystals and molecules, whose runs had their own cutoff and k-meshes, with no correction. The electrons' responses are plain r²SCAN's. The spectrum is of independent electrons on a finer mesh, with the empty bands raised by HSE06's shift. The index is at 633 nm, from ε∞ in a finite field, with that spectrum's dispersion. A defect's absorption can pull a cell's index below √ε∞.", "check_against_measurements": {"summary": "Against measurements on deposited films, at their measured densities, this method's mean error, and its root-mean-square error in a change, were: Young's modulus 15% high and 31% (9 cases, and 4 with no value); index 31% high and 76% (10 cases, and 7 with no value); dielectric constant κ 4% low and 23% (13 cases, and 1 with no value). Over amorphous materials of all sorts, they were 1% high and 2% for 50 bond lengths, and 1% high and 13% for 53 coordination numbers. The index did no better than predicting no change. No formation energy or thermal conductivity was compared.", "properties": {"Young's modulus": {"bar": "missed, with an error in a change of 31%, against a bar of 22% and 143% for predicting no change", "least_change_taken_as_resolved": "37%"}, "dielectric constant κ": {"bar": "missed, with an error in a change of 23%, against a bar of 15% and 40% for predicting no change", "least_change_taken_as_resolved": "27%"}, "mean bond length": {"bar": "missed, with an error in a change of 2.7% among films, against a bar of 2% and 22% for predicting no change", "least_change_taken_as_resolved": "4%"}, "mean coordination number": {"bar": "missed, with an error in a change of 13% (15% among films), against a bar of 10% and 69% for predicting no change", "least_change_taken_as_resolved": "17%"}}, "failed": {"refractive index": "an error in a change of 76%, against a bar of 3.5% and 18% for predicting no change"}}, "atoms_in_the_cell": {"H": 24, "Si": 91}, "density_g_per_cm3": 2.191, "youngs_modulus_gpa": 98.787, "mean_coordination": 3.967, "mean_bond_length_angstrom": 2.349, "formation_energy_ev_per_atom": 0.229, "pressure_gpa": 1.68, "bulk_modulus_gpa": 69.422, "shear_modulus_gpa": 39.113, "failures": [], "structure_from_the_learned_potential": {"cubic_cell_side_angstrom": 12.505, "positions_angstrom": {"H": [[5.09, 12.122, 2.098], [4.298, 3.143, 11.679], [4.76, 10.337, 0.819], [5.568, 1.949, 0.953], [5.153, 4.177, 0.885], [5.568, 7.961, 2.653], [3.357, 4.723, 8.124], [1.943, 6.84, 2.671], [5.761, 3.118, 9.277], [6.231, 10.084, 2.526], [2.984, 11.532, 2.304], [1.662, 5.153, 0.286], [4.718, 5.466, 2.742], [2.909, 9.431, 1.89], [5.973, 2.131, 11.082], [8.385, 11.824, 0.415], [3.182, 2.731, 1.006], [1.766, 11.554, 5.531], [3.542, 5.061, 4.176], [3.602, 8.406, 3.365], [5.819, 1.37, 3.285], [3.416, 5.934, 0.615], [1.407, 5.792, 4.657], [6.547, 4.667, 11.629]], "Si": [[11.427, 8.448, 1.939], [8.59, 5.795, 6.096], [8.163, 7.905, 10.823], [6.616, 6.768, 9.462], [1.247, 12.493, 12.244], [7.984, 12.375, 3.533], [8.962, 3.541, 5.853], [3.011, 4.963, 9.559], [5.583, 4.348, 2.292], [8.731, 1.491, 9.27], [4.39, 10.407, 10.28], [11.272, 6.709, 3.497], [1.993, 0.082, 1.986], [7.11, 3.038, 8.635], [9.632, 9.414, 8.014], [7.384, 8.733, 0.285], [9.558, 5.954, 11.311], [11.635, 10.234, 3.436], [7.154, 12.073, 12.113], [11.741, 4.029, 8.646], [6.535, 1.703, 12.366], [10.865, 7.442, 7.996], [11.994, 3.195, 4.528], [0.453, 10.918, 8.787], [7.279, 6.675, 4.375], [11.058, 4.948, 0.386], [2.057, 9.379, 7.961], [3.904, 5.117, 5.617], [5.387, 11.995, 8.883], [10.184, 1.679, 11.082], [10.516, 10.318, 11.702], [4.147, 7.105, 0.071], [5.3, 6.971, 5.608], [7.924, 0.338, 5.834], [12.227, 2.194, 10.013], [6.071, 7.309, 1.419], [0.795, 5.656, 9.786], [2.671, 8.917, 0.524], [8.533, 8.665, 4.739], [7.881, 5.221, 8.282], [1.741, 8.336, 5.932], [1.268, 2.289, 11.713], [7.0, 2.443, 6.393], [12.171, 0.978, 5.118], [3.388, 1.42, 6.767], [2.244, 10.532, 11.354], [9.446, 9.444, 1.148], [9.86, 5.256, 2.412], [12.089, 9.282, 5.486], [5.938, 7.992, 7.612], [10.026, 5.534, 9.085], [0.438, 7.85, 9.031], [3.554, 1.158, 9.072], [0.924, 5.868, 3.149], [4.812, 2.926, 5.726], [12.269, 2.948, 0.929], [0.999, 3.593, 2.811], [1.143, 0.663, 8.809], [4.395, 6.69, 10.275], [0.306, 4.068, 6.594], [7.532, 5.614, 2.109], [4.874, 2.5, 3.488], [7.644, 9.377, 6.811], [11.274, 10.784, 7.15], [1.771, 5.913, 6.233], [11.337, 12.408, 12.135], [1.142, 1.825, 6.728], [0.048, 12.332, 3.169], [10.169, 2.306, 7.573], [5.735, 10.288, 12.206], [7.562, 12.012, 9.84], [9.826, 3.349, 3.725], [3.015, 11.618, 6.374], [4.751, 10.803, 5.105], [0.071, 9.441, 10.767], [9.284, 10.428, 3.286], [11.183, 0.945, 1.673], [10.462, 7.463, 5.602], [0.513, 8.116, 0.26], [2.852, 2.233, 2.37], [0.538, 5.89, 12.138], [3.843, 8.627, 4.808], [9.089, 1.638, 2.349], [10.329, 0.307, 6.381], [5.888, 11.406, 3.109], [7.873, 4.749, 12.324], [6.36, 11.311, 6.754], [4.064, 8.598, 8.911], [8.902, 10.037, 10.058], [3.261, 2.925, 10.653], [8.647, 2.578, 0.216]]}}, "structure_relaxed_by_dft": {"cubic_cell_side_angstrom": 12.505, "positions_angstrom": {"H": [[4.963, 12.107, 2.163], [4.296, 3.165, 11.699], [4.718, 10.352, 0.816], [5.596, 2.003, 0.964], [5.1, 4.188, 0.842], [5.623, 7.933, 2.749], [3.318, 4.848, 8.157], [1.906, 6.858, 2.765], [5.721, 2.977, 9.263], [6.092, 10.023, 2.604], [2.952, 11.545, 2.287], [1.675, 4.997, 0.379], [4.658, 5.466, 2.746], [2.94, 9.507, 1.935], [5.92, 2.042, 11.06], [8.339, 11.788, 0.501], [3.154, 2.751, 1.005], [2.096, 12.27, 4.667], [3.669, 5.239, 4.214], [3.685, 8.405, 3.425], [5.779, 1.382, 3.275], [3.358, 5.968, 0.672], [1.457, 5.527, 4.612], [6.564, 4.63, 11.502]], "Si": [[11.36, 8.389, 1.967], [8.462, 5.631, 6.189], [8.204, 7.885, 10.865], [6.66, 6.735, 9.531], [1.216, 12.503, 12.219], [7.902, 12.334, 3.49], [9.077, 3.434, 5.922], [3.038, 5.035, 9.619], [5.542, 4.373, 2.251], [8.759, 1.4, 9.234], [4.323, 10.42, 10.283], [11.215, 6.667, 3.546], [1.957, 0.085, 1.954], [7.097, 2.921, 8.678], [9.799, 9.491, 8.065], [7.336, 8.722, 0.287], [9.554, 5.933, 11.307], [11.606, 10.233, 3.387], [7.131, 12.053, 12.162], [11.909, 4.184, 8.803], [6.521, 1.691, 12.356], [10.758, 7.378, 7.962], [11.951, 3.203, 4.515], [1.215, 11.221, 7.665], [7.321, 6.664, 4.417], [11.041, 4.929, 0.405], [1.974, 9.017, 8.084], [3.988, 5.193, 5.674], [5.379, 12.034, 8.942], [10.169, 1.615, 11.062], [10.52, 10.286, 11.757], [4.126, 7.134, 0.157], [5.387, 7.035, 5.707], [7.892, 0.306, 5.777], [12.18, 2.197, 9.962], [6.078, 7.294, 1.487], [0.838, 5.743, 9.923], [2.657, 8.968, 0.58], [8.536, 8.667, 4.822], [7.817, 5.108, 8.377], [1.777, 8.237, 5.914], [1.243, 2.273, 11.684], [7.041, 2.442, 6.386], [12.148, 0.989, 5.098], [3.354, 1.636, 6.772], [2.148, 10.519, 11.332], [9.396, 9.423, 1.177], [9.818, 5.218, 2.43], [12.171, 9.246, 5.397], [6.051, 8.036, 7.708], [9.993, 5.454, 9.09], [0.263, 7.86, 9.138], [3.62, 1.262, 9.056], [0.887, 5.852, 3.186], [4.86, 3.009, 5.704], [12.224, 2.916, 0.896], [0.954, 3.583, 2.784], [1.233, 0.748, 8.84], [4.462, 6.708, 10.368], [0.192, 4.094, 6.626], [7.521, 5.555, 2.046], [4.858, 2.531, 3.469], [7.733, 9.47, 6.904], [11.445, 10.805, 7.006], [1.771, 5.841, 6.156], [11.32, 12.384, 12.139], [1.052, 1.915, 6.785], [0.016, 12.339, 3.141], [10.311, 2.12, 7.578], [5.691, 10.281, 12.198], [7.571, 11.965, 9.883], [9.769, 3.308, 3.727], [2.828, 12.009, 5.943], [4.701, 10.817, 5.201], [0.032, 9.256, 11.019], [9.239, 10.401, 3.318], [11.125, 0.933, 1.664], [10.523, 7.566, 5.583], [0.544, 8.012, 0.422], [2.823, 2.235, 2.369], [0.585, 5.811, 12.265], [3.879, 8.628, 4.883], [9.019, 1.606, 2.329], [10.282, 0.204, 6.265], [5.785, 11.376, 3.148], [7.848, 4.724, 12.276], [6.336, 11.334, 6.809], [4.105, 8.569, 8.951], [8.931, 10.011, 10.082], [3.248, 2.97, 10.673], [8.65, 2.569, 0.167]]}}, "run_times": ["melt and quenches on learned NEPs in LAMMPS, and an anneal on PET-MAD-S 1.6, 6 runs (114 to 115 atoms): 4,918 to 7,223 s each on 4 vCPUs (AMD EPYC).", "r²SCAN+rVV10 relaxation in VASP, 6 runs (114 to 115 atoms): 326 to 775 s each on 16 vCPUs (AMD EPYC, Intel Xeon).", "r²SCAN response to a field in VASP, 4 runs (114 to 115 atoms): 710 to 2,868 s each on 16 vCPUs (AMD EPYC, Intel Xeon).", "r²SCAN+rVV10 force constants in VASP, 4 runs (114 to 115 atoms): 293 to 716 s each on 16 vCPUs (AMD EPYC, Intel Xeon).", "r²SCAN+rVV10 elastic constants in VASP, 6 runs (114 to 115 atoms): 420 to 808 s each on 16 vCPUs (AMD EPYC, Intel Xeon).", "HSE06 levels in VASP, 4 runs (114 to 115 atoms): 59 to 108 s each on 16 vCPUs (AMD EPYC, Intel Xeon).", "r²SCAN optical spectrum in VASP, 4 runs (114 to 115 atoms): 306 to 372 s each on 16 vCPUs (AMD EPYC)."]}